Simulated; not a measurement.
{"formula": "YAg(IO3)4", "space_group": "Cc", "property": "orbital make-up of the electronic states", "method": {"name": "r²SCAN+rVV10, with Löwdin's projections of the states", "program": "our DFT code", "known_error": "In our tests on 61 crystals, our DFT code and VASP agreed within 0.05 eV on a centre and 1 point on a share nine times in ten, but another choice of orbitals often changes a share by 10 to 60% of itself, and typically moves a centre by 0.1 eV, or by 0.3 for an early metal's d and 0.7 for a metal's p."}, "notes": ["Our DFT code projects the states on free atoms' orbitals, made orthogonal by Löwdin's method, and our own script averages over energy, so counts and shares are approximate.", "A shell's centre is the mean energy of the middle 80% of its filled states, over all its element's atoms, and its marks are the means around their 10% and 90% points. Its count includes its share of the bonds, so a formally empty shell has one too.", "What a shell has below the lowest energy that is counted, as in the 2s bands of N, O and F, is left out, so its count can be short.", "Energies are from the valence-band top, and states are counted down to −12 eV. A shell may have gaps between its marks, so its centre is a mean and needn't be a level. Weight in a distant band can pull a mark far out, and the centre too.", "The shares of the highest filled and the lowest empty state are means over any states that are degenerate with them. Those within 0.3 eV can differ, since a flatter band nearby can outweigh that state.", "The rest of the states lies in shells that aren't named, such as most elements' outer s, or in no orbital, as between the atoms. Most metals' empty p shells aren't projected on, so their neighbours' counts and shares take in part of that weight.", "The d shell of Y is wide enough to take in part of the neighbours' states, so its weight in the filled states can be too high.", "These states are calculated without spin–orbit coupling, which would split I 5p.", "The remaining notes are on the crystal's structure and ground state.", "r²SCAN+rVV10 puts Cu's and Ag's filled d levels too high, so such a compound's gap is typically 0.8 to 1.5 eV too narrow, and can close.", "With spin–orbit coupling a gap in r²SCAN+rVV10 is usually too narrow, so it needn't be nearer the real one than the gap without."], "caution": "The crystal's structure or ground state is in some doubt; see the notes after the results.", "values": {"filled_shells": {"Ag 4d": {"electrons_per_atom": 9.9, "centre_eV": -1.13, "lower_mark_eV": -3.0, "upper_mark_eV": -0.3}, "Y 4d": {"electrons_per_atom": 1.1, "centre_eV": -4.41, "lower_mark_eV": -7.1, "upper_mark_eV": -2.3}, "I 5p": {"electrons_per_atom": 2.1, "centre_eV": -6.11, "lower_mark_eV": -7.3, "upper_mark_eV": -2.9}, "O 2p": {"electrons_per_atom": 4.9, "centre_eV": -3.45, "lower_mark_eV": -6.6, "upper_mark_eV": -1.7}}, "shares_within_0.3_eV_of_the_valence_band_top_percent": {"Ag 4d": 64, "O 2p": 30, "I 5p": 2, "the rest": 4}, "shares_within_0.3_eV_of_the_conduction_band_bottom_percent": {"I 5p": 52, "O 2p": 29, "Y 4d": 2, "Ag 4d": 1, "the rest": 15}, "shares_of_the_highest_filled_state_percent": {"Ag 4d": 63, "O 2p": 32, "I 5p": 1, "the rest": 3}, "shares_of_the_lowest_empty_state_percent": {"I 5p": 52, "O 2p": 30, "Y 4d": 1, "the rest": 17}}, "structure": {"cell": {"a": 31.131, "b": 5.505, "c": 12.527, "beta": 91.02}, "sites": [["Ag", "4a", 0.0007, 0.205, -0.0016], ["Ag", "4a", 0.0731, 0.2618, 0.4149], ["Y", "4a", 0.1159, 0.288, 0.1199], ["Y", "4a", 0.4113, 0.1931, 0.1154], ["I", "4a", 0.0308, 0.2483, 0.6629], ["I", "4a", 0.1367, 0.1983, 0.827], ["I", "4a", 0.1937, 0.2462, 0.5286], ["I", "4a", 0.2319, 0.3101, 0.2561], ["I", "4a", 0.2946, 0.1822, 0.9844], ["I", "4a", 0.3328, 0.2578, 0.7135], ["I", "4a", 0.3917, 0.2944, 0.4072], ["I", "4a", 0.471, 0.2055, 0.8191], ["O", "4a", 0.0095, 0.0482, 0.3087], ["O", "4a", 0.0113, 0.4908, 0.8661], ["O", "4a", 0.0531, 0.4827, 0.574], ["O", "4a", 0.0603, -0.0015, 0.6037], ["O", "4a", 0.1008, 0.3999, 0.7486], ["O", "4a", 0.1041, 0.1703, 0.9448], ["O", "4a", 0.1157, 0.0921, 0.2798], ["O", "4a", 0.1467, 0.4371, 0.4975], ["O", "4a", 0.1674, 0.0389, 0.6203], ["O", "4a", 0.183, 0.4389, 0.1945], ["O", "4a", 0.1908, 0.0562, 0.4094], ["O", "4a", 0.2335, 0.5002, 0.374], ["O", "4a", 0.2589, 0.0105, 0.0692], ["O", "4a", 0.2696, 0.4742, 0.1738], ["O", "4a", 0.2918, 0.0033, 0.3652], ["O", "4a", 0.3367, 0.4339, 0.8366], ["O", "4a", 0.3448, 0.0563, 0.0403], ["O", "4a", 0.3602, 0.4657, 0.6251], ["O", "4a", 0.3783, 0.0539, 0.7433], ["O", "4a", 0.4134, 0.4348, 0.9682], ["O", "4a", 0.4236, 0.3359, 0.2875], ["O", "4a", 0.4279, 0.0817, 0.4773], ["O", "4a", 0.4669, 0.1009, 0.6804], ["O", "4a", 0.482, 0.3287, 0.0845]], "relaxed_in": "r²SCAN+rVV10", "starting_structure": "a calculated one from the Materials Project"}, "ground_state": {"method": "r²SCAN+rVV10", "program": "our DFT code", "energy_above_hull_meV_per_atom": 0, "magnetic_order": "none"}, "notes_on_the_results": {"notes": ["The remaining notes are on the crystal's structure and ground state.", "The ground state's band edges weren't searched for again with spin–orbit coupling, so its gap with that may be too wide."]}, "run_times": {"this_property": ["Our DFT code, r²SCAN+rVV10 single point with density of states (72 atoms, 75 k-points, 500-point k-mesh for the density of states): 38 min on 16 vCPUs (Intel Xeon)."]}}